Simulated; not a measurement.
{"formula": "Yb6Mn23", "space_group": "Fm-3m", "property": "relaxed structure and formation energy", "method": {"name": "r²SCAN", "program": "our DFT code", "known_error": "On magnetic metals in our tests, it missed measured formation enthalpies by 0.08 eV per atom and volumes by 2% on average. Its competing phases and elements may have used any of our builds. Put on one zero, their energies agreed within 0.13 meV per atom in nine of ten, but about one magnetic run in fifty ended in another state."}, "notes": ["A learned potential took the relaxation's first steps, and DFT finished it. No distortion of lower symmetry was looked for, except any that an order of spins or orbitals brings, so the crystal may be unstable against one.", "The hull is built from a list of measured and predicted phases of these elements, in the same method. Most of those were relaxed by a learned potential and then loosely by DFT, which in a few left the potential's cell as it was.", "In our tests the cohesive energies of 22 transition metals missed by 0.4 eV per atom on average, and a compound carries its elements' errors in proportion.", "The states at the Fermi level are averaged over about 0.1 eV.", "A label such as Mn1 counts that element's sites, in the structure's order.", "Our list of phases has no other structure of this formula, so none was compared.", "r²SCAN binds trivalent Yb too weakly, by about 0.6 eV for each Yb atom beyond its usual error, and divalent YbCl₂ by 0.4, in our tests against measurement. It also puts Yb's filled 4f levels too high, which narrows the gap of a compound of divalent Yb or closes it.", "r²SCAN can give a metal moments that are too large, or that the real one lacks, and can choose the wrong order.", "r²SCAN's large moments on Mn made several metals' volumes over 5% too large in our tests."], "structure": {"cell": {"a": 12.726}, "sites": [["Yb", "24e", 0.2932, 0, 0], ["Mn", "4a", 0, 0, 0], ["Mn", "24d", 0, 0.25, 0.25], ["Mn", "32f", 0.1212, 0.1212, 0.1212], ["Mn", "32f", 0.3219, 0.3219, 0.3219]], "relaxed_in": "r²SCAN", "before_relaxation": {"source": "a calculated one from the Materials Project", "space_group": "Fm-3m", "cell": {"a": 12.292}, "sites": [["Yb", "24e", 0.2923, 0, 0], ["Mn", "4a", 0, 0, 0], ["Mn", "24d", 0, 0.25, 0.25], ["Mn", "32f", 0.1196, 0.1196, 0.1196], ["Mn", "32f", 0.3231, 0.3231, 0.3231]]}}, "values": {"formation_energy_eV_per_atom": -0.073, "energy_above_hull_meV_per_atom": 0, "cohesive_energy_eV_per_atom": 3.05, "band_gap_eV": 0.0, "states_at_fermi_level_per_eV_per_atom": 0.84, "unenhanced_sommerfeld_coefficient_mJ_per_K2_per_mol_of_atoms": 1.99, "density_g_per_cm3": 7.42, "volume_Å3_per_atom": 17.77, "magnetic_order": "ferrimagnetic", "kind_of_order_is_decided_in_this_method": true, "net_moment_μB_per_formula_unit": 31.08, "formation_energy_with_spin_orbit_eV_per_atom": -0.084, "band_gap_with_spin_orbit_eV": 0.0, "states_at_fermi_level_with_spin_orbit_per_eV_per_atom": null, "dimensions_of_bonding": 3, "is_polar": false, "nearest_neighbours_Å": {"Mn–Mn": 2.59, "Yb–Mn": 3.09}, "neighbours": {"Yb": "12 Mn (4 at 3.09 and 8 at 3.23 Å) and 4 Yb at 3.72 Å", "Mn1": "8 Mn at 2.67 Å [cube]", "Mn2": "8 Mn (4 at 2.61 and 4 at 2.78 Å) and 4 Yb at 3.23 Å [icosahedron]", "Mn3": "10 Mn at 2.67 to 3.09 Å and 3 Yb at 3.09 Å", "Mn4": "9 Mn (3 at 2.59, 3 at 2.61 and 3 at 2.75 Å) and 3 Yb at 3.23 Å [icosahedron]"}, "lowest_mixture_of_other_formulas": [{"formula": "YbMn2", "space_group": "Ama2", "share_of_atoms": 0.621, "formation_energy_eV_per_atom": -0.028, "structure_is_from": "the Materials Project"}, {"formula": "Mn", "share_of_atoms": 0.379}], "energy_above_that_mixture_meV_per_atom": -55}, "notes_on_the_results": {"notes": ["The values with spin–orbit coupling rest on a further run, with no atom moved and the spins started along c. All the others leave it out. In our tests on six compounds, our DFT code and VASP differed by 0.01 eV per atom on average in the coupling's effect on the formation energy. The states vary steeply with energy near the Fermi level, so their average can be far from the density at that level itself.", "The formation energy is relative to fcc Yb and antiferromagnetic δ-Mn (lower in r²SCAN than its usual form)."]}, "run_times": {"relaxation_and_ground_state": ["The learned potential PET-OMat, first guess at the structure, which DFT may not use (29 atoms): 11 s on 4 vCPUs (Intel Xeon).", "Our DFT code, r²SCAN single point (29 atoms, 3×3×3 k-mesh, spin-polarised): 4.8 min on 16 vCPUs (Intel Xeon).", "Our DFT code, r²SCAN relaxation, 3 runs (29 atoms, 5×5×5 k-mesh, spin-polarised): from 29 s (2 steps) to 2.8 min (7 steps) on 16 vCPUs (Intel Xeon), summing to 4.1 min.", "Our DFT code, r²SCAN single point, 82 runs (spin-polarised): from 16 s to 6.7 min (both of those: 29 atoms, 5×5×5 k-mesh, light settings) on 16 vCPUs, summing to 2.0 h.", "Our DFT code, r²SCAN single point with band energies (29 atoms, 6×6×6 k-mesh, bands at 32 k-points, spin-polarised): 50 s on 16 vCPUs (AMD EPYC).", "Our DFT code, r²SCAN single point with density of states (29 atoms, 4×4×4 k-mesh, 8×8×8 k-mesh for the density of states, spin-polarised): 32 s on 16 vCPUs (Intel Xeon).", "Our DFT code, r²SCAN+SOC single point with density of states (29 atoms, 4×4×4 k-mesh, 8×8×8 k-mesh for the density of states): 10 min on 16 vCPUs (Intel Xeon).", "Together these used 37 vCPU-hours."]}}